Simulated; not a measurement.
{"step": "Ge–H → bare Ge + H in a nearby bond", "site": "a dangling bond on Ge, backed by three Ge", "place": "0.7 Å into the Ge from interface 2, the lower (001) face of Ge under HfO₂", "stack": "HfO₂ on Ge(001)", "series": ["H that leaves one passivated site, to end in a nearby bond (at H107, a dangling bond on Ge, backed by three Ge) in a stack of HfO₂ on Ge(001), by the charge", "the step X–H → bare X + H in a nearby bond (X is the site's own atom), at the dangling bonds in a stack of HfO₂ on Ge(001)"], "model": "The clean cell has 215 atoms and is 11.4 × 11.4 Å in the plane. It repeats 15 Å of Ge and 13 Å of amorphous HfO₂, with no vacuum. The cell is a periodic stack of 15 Å of Ge(001), at its own r²SCAN lattice in the plane, and 13 Å of amorphous HfO₂, of about 10.0 g/cm³. The channel's two faces have 24 Ge–O and 4 Ge–H bonds, and 2 Ge–Ge between their own atoms. The film has just enough oxygen to close every shell. The learned potentials NEP89 and PET-MAD melted the film and cooled it over about 160 ps, with restraints that kept the faces' chosen bonds, the layers and a small dipole, and kept it from crystallising. It was chosen from several such quenches for a clean gap and a weak field in the channel, in r²SCAN. r²SCAN made and undid 12 defects in it, to let it settle, and relaxed its atoms and its period. A real interface has many local structures, and this is only one model.", "method": "Plane-wave PAW DFT in our DFT code, with waves that fade out about a cutoff of 510 eV and end at 561, the one k-point (¼, ¼, ¼) and 0.01 eV of Gaussian smearing. A model of springs sketched routes for this step, with its possible partners and the sides from which they meet. A learned potential followed those, and proposed 2 routes. The meta-GGA r²SCAN took a single point at each one's top, and relaxed the ends of each, with all atoms free in a fixed lattice. It ran a climbing-image nudged elastic band of five inner images on 2 of them, and the one with about the lowest top is given, with a preference for the named bonds and for low ends. The screened hybrid HSE06 then relaxed that route's ends and band again. The values in the double range-separated hybrid HISS are single points on HSE06's structures. The values in the GGA RPBE are single points on r²SCAN's structures. The periodic images of each stage's fitted dipole are removed by this study's own model of layered dielectrics. Every functional's start, top and end were solved with a search for lower electronic states. This is one step at one site of one model, and another mechanism can be lower. The energies have no vibrations, tunnelling or temperature.", "known_errors": "Against 10 measured activation energies of H₂'s reaction with dangling bonds and of the H's loss, with zero-point terms, HSE06 was 0.35 eV off on average (16% of their size). That missed our marks, but beat predicting no change between like cases. The others' mean misses were: HISS 0.36 eV (17%), r²SCAN 0.39 eV (18%). At the Si and Ge of a channel, its barriers counted from H₂ in the gas were on average 0.33 eV too low (21%), and its energies to free an H atom 0.48 eV too high (18%). Some of the measured barriers count from H₂ dissolved in the oxide, which could move that first error by 0.1 eV (6%) either way. Those are all in Si, SiGe, SiC or SiO₂, and no other material's, passivant's or step's energy was checked. In 162 cases drawn at random, a wider search from another seed found a top over 0.1 eV lower in r²SCAN for 11, by up to 1.05 eV (65% of its barrier). In 124 cases, VASP's r²SCAN barrier on the same structures differed by 0.01 eV on average (0.9%).", "conventions": "The reaction energy is the end's less the start's. Each is this route's own local minimum, with the reactants or the products side by side, and their lowest form can lie well under it. Atoms keep their numbers in the clean stack, but for added ones and the site's own H, which follow those, and z runs across the layers. Each near atom is given in one periodic image, so a bond may cross the cell's edge. An IAO charge is an atom's charge in our DFT code's intrinsic atomic orbitals.", "bonds_in_HSE06": {"broken": ["Ge2–Ge10", "Ge5–H216"], "formed": ["Ge2–H216", "Ge10–H216"]}, "barrier_eV": {"HSE06": 1.85, "HISS": 2.12, "r²SCAN": 1.77, "RPBE": 1.5}, "reverse_barrier_eV": {"HSE06": 0.51, "HISS": 0.6, "r²SCAN": 0.51, "RPBE": 0.41}, "reaction_energy_eV": {"HSE06": 1.33, "HISS": 1.52, "r²SCAN": 1.26, "RPBE": 1.09}, "agreement_of_the_functionals": {"spread_of_the_barrier": "0.62 eV, or 34% of HSE06's barrier", "all_give_the_reaction_energy_one_sign": true}, "paths": {"HSE06": {"distance_along_it_angstrom": [0.0, 0.92, 1.68, 2.41, 3.22, 4.16, 4.95], "uncorrected_energy_eV": [0.0, 0.4, 1.31, 1.27, 1.85, 1.45, 1.33], "lengths_angstrom": {"Ge2–Ge10": [2.43, 2.45, 2.46, 2.45, 2.71, 3.19, 3.23], "Ge2–H216": [4.24, 3.42, 2.99, 2.74, 2.0, 1.64, 1.64], "Ge5–H216": [1.54, 1.54, 1.58, 1.73, 2.22, 3.0, 3.48], "Ge10–H216": [3.35, 2.75, 2.05, 1.69, 1.61, 1.65, 1.68]}}, "r²SCAN": {"distance_along_it_angstrom": [0.0, 0.86, 1.71, 2.43, 3.25, 4.14, 4.93], "uncorrected_energy_eV": [0.0, 0.31, 1.25, 1.2, 1.77, 1.38, 1.26], "lengths_angstrom": {"Ge2–Ge10": [2.43, 2.44, 2.46, 2.44, 2.72, 3.18, 3.24], "Ge2–H216": [4.25, 3.5, 2.98, 2.74, 2.0, 1.65, 1.64], "Ge5–H216": [1.54, 1.54, 1.59, 1.73, 2.23, 2.97, 3.44], "Ge10–H216": [3.36, 2.84, 2.05, 1.69, 1.61, 1.64, 1.67]}}}, "hydrogen's_vibrations_in_r²SCAN": {"moving_atoms_with_all_others_held": ["H216"], "harmonic_modes_per_cm": {"start": [536, 563, 2008], "top": ["460i", 559, 1700], "end": [533, 702, 1900]}, "zero_point_energy_to_add_eV": {"barrier": {"H": -0.053, "D": -0.037}, "reverse_barrier": {"H": -0.054, "D": -0.038}, "reaction_energy": {"H": 0.002, "D": 0.001}}}, "rates": {"about": "Estimates as (kT/h) exp(−barrier/kT), with any zero-point term above, and with no entropy or tunnelling. They are for atoms that already lie as at that end, so the supply of a reactant isn't in them. A barrier under 0.15 eV has none, nor has a path with no top between its ends, or an end that is held or that lies over a dip. The isotope ratio is from the harmonic partition functions of the modes above. An error of 0.1 eV is a factor of 18 at 125 °C, and of 6 at 400 °C.", "forward at 125 °C": {"log10_per_second": {"HSE06": -9.8, "HISS": -13.2, "r²SCAN": -8.8, "RPBE": -5.4}, "spread_in_decades": 7.8, "rate_over_that_with_D_for_every_moving_H": 1.8}, "forward at 400 °C": {"log10_per_second": {"HSE06": -0.3, "HISS": -2.3, "r²SCAN": 0.3, "RPBE": 2.3}, "spread_in_decades": 4.6, "rate_over_that_with_D_for_every_moving_H": 1.6}, "reverse at 125 °C": {"log10_per_second": {"HSE06": 7.1, "HISS": 6.0, "r²SCAN": 7.1, "RPBE": 8.4}, "spread_in_decades": 2.4, "rate_over_that_with_D_for_every_moving_H": 1.8}, "reverse at 400 °C": {"log10_per_second": {"HSE06": 9.7, "HISS": 9.1, "r²SCAN": 9.7, "RPBE": 10.5}, "spread_in_decades": 1.4, "rate_over_that_with_D_for_every_moving_H": 1.6}}, "electrons_in_HSE06": {"gap of Ge, eV": 0.67, "start": {"iao_charges": {"H216": -0.03, "Ge5": 0.05, "Ge2": 0.94, "Ge10": -0.08}}, "top": {"iao_charges": {"H216": 0.06, "Ge5": -0.09, "Ge2": 0.95, "Ge10": -0.01}, "localised orbitals over the valence edge of Ge": [{"eV": -0.8, "spin": "both", "filling": 1.0, "largest_shares": {"Ge5": 0.19, "Ge4": 0.07, "Ge13": 0.05, "Ge23": 0.04}}]}, "end": {"iao_charges": {"H216": -0.13, "Ge5": -0.11, "Ge2": 1.1, "Ge10": 0.13}}}, "ends_in_HSE06": {"start": [{"atom": "H216", "bonds_angstrom": {"Ge5": 1.541}}, {"atom": "Ge5", "bonds_angstrom": {"H216": 1.541, "Ge10": 2.435, "Ge13": 2.444, "Ge4": 2.533}, "bond_angles_degrees": [104.9, 105.9, 106.6, 112.2, 113.1, 113.5]}, {"atom": "Ge2", "bonds_angstrom": {"O104": 1.719, "O102": 1.815, "Ge10": 2.43, "Ge11": 2.445}, "bond_angles_degrees": [102.5, 105.4, 109.6, 112.3, 112.7, 114.4]}, {"atom": "Ge10", "bonds_angstrom": {"Ge2": 2.43, "Ge5": 2.435, "Ge21": 2.446, "Ge18": 2.45}, "bond_angles_degrees": [97.6, 105.7, 108.7, 110.6, 111.4, 121.4]}], "end": [{"atom": "H216", "bonds_angstrom": {"Ge2": 1.64, "Ge10": 1.683}, "bond_angles_degrees": [152.2]}, {"atom": "Ge5", "bonds_angstrom": {"Ge10": 2.475, "Ge13": 2.559, "Ge4": 2.611}, "bond_angles_degrees": [80.7, 93.1, 94.7]}, {"atom": "Ge2", "bonds_angstrom": {"H216": 1.64, "O104": 1.695, "O102": 1.771, "Ge11": 2.408}, "bond_angles_degrees": [100.2, 100.5, 101.7, 115.2, 115.6, 118.9]}, {"atom": "Ge10", "bonds_angstrom": {"H216": 1.683, "Ge18": 2.454, "Ge21": 2.468, "Ge5": 2.475}, "bond_angles_degrees": [84.5, 93.8, 111.1, 112.2, 114.6, 129.5]}]}, "near_atoms_in_HSE06_angstrom": {"start": {"H216": [1.43, 1.51, -1.24], "Ge10": [0.06, 0.04, 1.45], "Ge2": [-1.46, -1.29, 0.1], "Ge5": [0.96, 1.91, 0.18], "O102": [-2.51, -0.03, -0.68], "O104": [-0.69, -2.31, -1.05], "Ge21": [1.52, -1.47, 2.71], "O206": [-0.98, 0.5, -3.38], "Ge18": [-1.36, 1.34, 2.97], "Ge4": [-0.85, 3.69, 0.18], "Ge1": [-3.75, 1.12, 0.0], "Ge13": [2.79, 2.77, 1.55], "Ge11": [-2.86, -2.78, 1.45], "Hf182": [-0.4, -3.38, -2.73], "O121": [2.66, 0.71, -3.53], "O106": [-1.51, 4.06, -1.36], "O108": [4.44, -0.32, -1.3], "Hf129": [-0.23, 2.31, -4.32], "Ge28": [0.07, -2.85, 4.18], "Ge29": [2.93, -0.08, 4.2], "Ge26": [0.07, 2.8, 4.31], "Hf199": [4.19, 1.52, -2.65], "O111": [0.8, 3.83, -3.51], "Ge23": [1.5, 4.27, 2.97], "O110": [4.54, 3.22, -1.35], "Ge8": [4.01, 4.19, 0.02], "H105": [-3.77, -4.23, -1.39], "O101": [2.64, 5.17, -0.67], "Ge3": [-4.45, -3.87, -0.08], "O176": [3.3, 3.66, -3.58]}, "top, those over 0.1 Å from the start": {"H216": [0.0, 0.0, 0.0], "Ge10": [0.22, 0.21, 1.58], "Ge5": [1.17, 1.87, -0.29], "Ge4": [-0.74, 3.6, 0.11], "Ge13": [2.71, 2.7, 1.51]}, "end, those over 0.1 Å from the start": {"H216": [-0.64, -0.86, 1.05], "Ge10": [0.38, 0.38, 1.56], "Ge2": [-1.72, -1.51, 0.0], "Ge5": [1.13, 1.8, -0.32], "Ge4": [-0.73, 3.58, 0.1], "Ge13": [2.68, 2.69, 1.51], "Ge11": [-2.98, -2.91, 1.51], "Ge3": [-4.54, -3.93, -0.11]}}, "other_routes_in_r²SCAN": ["Its top lies 0.19 eV over the given one's."], "run_times": ["r²SCAN relaxation in our DFT code (215 atoms): 202 s on 16 vCPUs (AMD EPYC).", "r²SCAN single point with a search for lower states in our DFT code, 4 runs (215 atoms): 203 to 372 s each on 32 vCPUs (AMD EPYC, Intel Xeon).", "sketches of the reaction's routes from a model of springs: 7 s on 2 vCPUs (AMD EPYC).", "searches for saddles and their ends with a learned potential, and not DFT (215 atoms): 21 s on one shared H100.", "r²SCAN single point in our DFT code, 2 runs (215 atoms): 73 to 121 s each on 16 vCPUs (AMD EPYC, Intel Xeon).", "r²SCAN relaxation of a reaction's end in our DFT code, 4 runs (215 atoms): 161 to 291 s each on 16 vCPUs (AMD EPYC, Intel Xeon, Intel Xeon 6975P-C).", "r²SCAN elastic band in our DFT code, 2 runs (215 atoms): 881 to 3,149 s each on 32 vCPUs (Intel Xeon).", "HSE06 relaxation in our DFT code (215 atoms): 27 s on one H200.", "HSE06 single point with a search for lower states in our DFT code (215 atoms): 64 s on one H200.", "HSE06 relaxation of a reaction's end in our DFT code, 2 runs (215 atoms): 267 to 373 s each on 32 vCPUs (AMD EPYC).", "HSE06 elastic band in our DFT code (215 atoms): 139 s on one H100.", "HSE06 single point with a search for lower states in our DFT code, 3 runs (215 atoms): 67 to 68 s each on one H100.", "HISS single point with a search for lower states in our DFT code, 3 runs (215 atoms): 85 to 87 s each on one H100.", "HISS single point with a search for lower states in our DFT code (215 atoms): 97 s on one H200.", "RPBE single point with a search for lower states in our DFT code, 4 runs (215 atoms): 142 to 291 s each on 32 vCPUs (AMD EPYC, AMD EPYC 9755, Intel Xeon).", "r²SCAN displacements of hydrogen in our DFT code, 3 runs (215 atoms): 422 to 1,156 s each on 16 vCPUs (AMD EPYC, Intel Xeon)."]}